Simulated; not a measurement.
{"formula": "Au2InSn2", "space_group": "P2_1/m", "property": "electric field gradients and quadrupole couplings", "method": {"name": "r²SCAN", "program": "dft", "known_error": "These runs use's own PAW data, which differ from the ground state's."}, "notes": ["The gradients are for atoms at rest. Vzz is the tensor's principal value of largest size. A coupling is the size of eQVzz/h, for the isotope's tabulated quadrupole moment Q (Stone, IAEA, INDC(NDS)-0833, 2021). A site's number counts its element's sites in the structure's order.", "Spin–orbit coupling is left out, which can move the gradients at and beside Au, In and Sn. In our tests it moved some heavy elements' by next to nothing, and Bi's in Bi₂Se₃ by over half."], "caution": "Some of these results are doubtful; see the notes after them.", "values": {"sites": {"Au1": {"Vzz_1e21_V_per_m2": 7.1, "asymmetry": 0.77, "Vzz_axis": "along b", "isotope": "197Au", "quadrupole_coupling_size_MHz": 93.8, "highest_NQR_line_MHz": 51.4}, "Au2": {"Vzz_1e21_V_per_m2": 8.07, "asymmetry": 0.85, "Vzz_axis": "at 80° to its shortest bond (to In)", "isotope": "197Au", "quadrupole_coupling_size_MHz": 107, "highest_NQR_line_MHz": 59.4}, "In": {"Vzz_1e21_V_per_m2": -3.52, "asymmetry": 0.41, "isotope": "115In", "quadrupole_coupling_size_MHz": 65.7, "highest_NQR_line_MHz": 10.8}, "Sn1": {"Vzz_1e21_V_per_m2": 4.43, "asymmetry": 0.81}, "Sn2": {"Vzz_1e21_V_per_m2": -5.42, "asymmetry": 0.46}}}, "structure": {"cell": {"a": 5.415, "b": 4.032, "c": 11.056, "beta": 101.92}, "sites": [["Au", "2e", 0.0353, 0.25, 0.1828], ["Au", "2e", 0.3593, 0.25, 0.5544], ["In", "2e", 0.8979, 0.25, 0.6258], ["Sn", "2e", 0.2509, 0.25, 0.9702], ["Sn", "2e", 0.568, 0.25, 0.2669]], "relaxed_in": "r²SCAN", "starting_structure": "a calculated one from the Alexandria database"}, "ground_state": {"method": "r²SCAN", "program": "dft", "energy_above_hull_meV_per_atom": 65, "magnetic_order": "none"}, "notes_on_the_results": {"notes": ["By Löwdin's projections in the DFT code, Au1's d orbitals hold 9.60 electrons, and dxy + dx²−y² − (dxz + dyz)/2 − dz² is −0.05, with z along the axis of Vzz; Au2's d orbitals hold 9.63 electrons, and dxy + dx²−y² − (dxz + dyz)/2 − dz² is 0.00, with z along the axis of Vzz. These counts move charge from anions to cations, so they compare only between sites with like neighbours, and to about 0.03 electron. A positive imbalance makes Vzz more positive, but uneven p orbitals, which aren't counted, often outweigh it.", "The gradient at Au1 and Au2 is less sure than the known error says. Those of linear gold(I) were 11 to 38% too small, and those of square-planar gold(III) up to 1.9 mm/s off, most of all where the measured one is near zero.", "At In, Sn1 and Sn2, a coarser mesh of k-points may change the gradient by up to a quarter, or by 0.04 × 10²¹ V/m² where it is small.", "Where the asymmetry is near 1, Vzz's sign and axis say little."]}, "run_times": {"this_property": ["r²SCAN single point with electric field gradients (10 atoms, 1,716 k-points): 34 s on 16 vCPUs (Intel Xeon).", "r²SCAN single point with electric field gradients on a coarser k-mesh as a check (10 atoms, 768 k-points): 1.8 min on 4 vCPUs (Intel Xeon).", "r²SCAN single point (10 atoms, 378 k-points): 46 s on 16 vCPUs (Intel Xeon).", "Together these used 29 vCPU-minutes."]}}